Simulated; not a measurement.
{"material": "amorphous B₅₃Si₄₇ at 2.179 g/cm³", "family": "covalent amorphous films", "design": {"base": "Si", "second": "B", "second_percent": 53, "third": null, "third_percent": 0, "fourth": null, "fourth_percent": 0, "packing": 92}, "nominal_atomic_percent": {"B": 53.0, "Si": 47.0}, "method": "One cell of this glass, which learned potentials quenched from the melt and DFT then relaxed. One cell's values scatter about the glass's. Springs hindered gas molecules from forming while it was hot, and where there is Si they also hinder any O from bonding to C or H. The density is an input. So fast a quench leaves far more dangling bonds than a real film has, and the composition may really crystallise or unmix. VASP then calculated the cells in r²SCAN+rVV10 at one k-point, without spin. A cell counts as relaxed if no force is over 0.15 eV/Å. A learned potential proposes how the ions follow a strain or a field, and directions in which it slides are pinned. That can leave one cell's modulus a fifth too high. The moduli are Voigt's averages, an upper bound. Neighbours are counted within 0.4 Å of the sum of their covalent radii but not across four-membered rings, and their means are over the atoms other than hydrogen. The mean bond length averages each kind of bond's median, and leaves out bonds to hydrogen. The formation energy is from the elements' crystals and molecules, whose runs had their own cutoff and k-meshes, with no correction. The electrons' responses are plain r²SCAN's. The spectrum is of independent electrons on a finer mesh, with the empty bands raised by HSE06's shift. The index is at 633 nm, from ε∞ in a finite field, with that spectrum's dispersion. A defect's absorption can pull a cell's index below √ε∞.", "check_against_measurements": {"summary": "Against measurements on deposited films, at their measured densities, this method's mean error, and its root-mean-square error in a change, were: Young's modulus 15% high and 31% (9 cases, and 4 with no value); index 31% high and 76% (10 cases, and 7 with no value); dielectric constant κ 4% low and 23% (13 cases, and 1 with no value). Over amorphous materials of all sorts, they were 1% high and 2% for 50 bond lengths, and 1% high and 13% for 53 coordination numbers. The index did no better than predicting no change. No formation energy or thermal conductivity was compared.", "properties": {"Young's modulus": {"bar": "missed, with an error in a change of 31%, against a bar of 22% and 143% for predicting no change", "least_change_taken_as_resolved": "37%"}, "dielectric constant κ": {"bar": "missed, with an error in a change of 23%, against a bar of 15% and 40% for predicting no change", "least_change_taken_as_resolved": "27%"}, "mean bond length": {"bar": "missed, with an error in a change of 2.7% among films, against a bar of 2% and 22% for predicting no change", "least_change_taken_as_resolved": "4%"}, "mean coordination number": {"bar": "missed, with an error in a change of 13% (15% among films), against a bar of 10% and 69% for predicting no change", "least_change_taken_as_resolved": "17%"}}, "failed": {"refractive index": "an error in a change of 76%, against a bar of 3.5% and 18% for predicting no change"}}, "atoms_in_the_cell": {"B": 54, "Si": 48}, "density_g_per_cm3": 2.179, "youngs_modulus_gpa": 142.512, "mean_coordination": 4.902, "mean_bond_length_angstrom": 2.032, "formation_energy_ev_per_atom": 0.359, "pressure_gpa": -5.147, "bulk_modulus_gpa": 77.202, "shear_modulus_gpa": 59.762, "hse06_gap_between_levels_at_gamma_ev": 0.38, "failures": ["It gave no response to a field. Its gap in r²SCAN is under 0.25 eV, which is too narrow for a finite field."], "structure_from_the_learned_potential": {"cubic_cell_side_angstrom": 11.376, "positions_angstrom": {"B": [[8.421, 0.571, 4.094], [3.81, 10.579, 8.53], [1.143, 7.238, 1.99], [9.999, 8.835, 2.725], [4.878, 4.559, 1.629], [0.043, 10.26, 0.745], [5.27, 8.854, 5.904], [0.133, 8.829, 5.117], [0.031, 9.727, 3.622], [0.162, 8.868, 1.944], [9.841, 11.058, 1.015], [3.329, 0.424, 7.396], [0.525, 0.081, 3.408], [6.348, 2.379, 11.049], [10.942, 7.162, 2.441], [3.163, 2.463, 9.914], [4.792, 2.609, 3.795], [5.943, 3.656, 2.739], [5.536, 1.939, 2.435], [10.293, 7.509, 5.133], [5.154, 0.387, 8.038], [5.137, 1.453, 0.685], [6.357, 0.317, 0.202], [2.452, 2.526, 0.072], [3.58, 9.429, 5.72], [9.886, 9.027, 4.417], [7.797, 11.102, 2.824], [0.046, 0.375, 1.675], [8.009, 6.594, 3.087], [4.606, 2.341, 5.464], [5.618, 3.079, 1.101], [7.184, 10.652, 1.225], [4.627, 0.815, 6.209], [6.141, 0.344, 2.102], [3.607, 1.246, 11.144], [2.752, 7.499, 2.621], [1.495, 2.915, 9.95], [5.001, 10.538, 5.195], [3.758, 6.44, 3.62], [3.189, 2.721, 4.457], [6.803, 10.614, 7.751], [6.306, 8.926, 7.397], [1.139, 10.332, 2.229], [8.622, 9.911, 1.812], [9.185, 6.813, 6.18], [2.685, 10.179, 7.091], [9.526, 7.357, 3.527], [3.818, 9.356, 0.127], [3.231, 11.187, 5.723], [6.248, 0.288, 6.446], [10.03, 9.283, 1.028], [6.645, 9.983, 6.036], [5.534, 9.985, 8.767], [7.264, 8.967, 0.766]], "Si": [[9.313, 7.547, 9.096], [0.848, 6.714, 5.431], [9.506, 2.586, 6.665], [3.33, 6.854, 8.733], [3.49, 7.438, 11.085], [10.144, 3.899, 0.652], [0.422, 4.652, 10.353], [0.121, 1.374, 9.561], [9.364, 6.189, 1.502], [3.01, 10.784, 10.37], [9.959, 3.521, 3.097], [8.565, 11.054, 8.757], [2.566, 8.01, 4.557], [2.979, 4.18, 1.036], [3.477, 4.409, 3.331], [3.25, 3.518, 6.407], [6.336, 5.476, 6.444], [1.19, 7.097, 7.748], [1.916, 1.02, 4.612], [0.637, 10.525, 10.227], [8.272, 10.122, 4.816], [10.791, 5.802, 8.568], [10.47, 9.617, 8.622], [5.72, 9.831, 10.888], [0.058, 4.424, 4.929], [7.644, 1.586, 5.584], [0.786, 9.355, 6.984], [5.046, 1.882, 9.558], [5.093, 6.971, 5.07], [8.364, 2.746, 10.851], [5.213, 10.177, 3.168], [1.711, 6.067, 0.43], [7.621, 7.32, 7.389], [6.526, 7.942, 2.362], [8.476, 0.399, 11.057], [9.335, 1.9, 8.869], [4.712, 6.597, 1.659], [7.751, 4.622, 3.289], [6.359, 3.482, 5.087], [2.16, 2.069, 7.991], [0.527, 1.998, 0.45], [0.534, 2.363, 6.094], [10.118, 1.077, 3.2], [4.097, 5.59, 6.971], [3.116, 9.507, 2.03], [4.178, 8.725, 7.708], [8.843, 7.987, 0.003], [9.808, 4.912, 6.572]]}}, "structure_relaxed_by_dft": {"cubic_cell_side_angstrom": 11.376, "positions_angstrom": {"B": [[8.185, 0.595, 3.843], [3.813, 10.594, 8.561], [1.242, 7.228, 2.009], [10.042, 8.818, 2.714], [4.901, 4.556, 1.572], [0.015, 10.287, 0.722], [5.27, 8.832, 5.997], [0.159, 8.841, 5.097], [0.034, 9.729, 3.598], [0.184, 8.903, 1.915], [9.815, 11.093, 1.059], [3.293, 0.412, 7.398], [0.488, 0.129, 3.405], [6.34, 2.451, 10.971], [11.052, 7.167, 2.427], [3.12, 2.553, 9.824], [4.885, 2.718, 3.807], [6.006, 3.663, 2.591], [5.61, 1.932, 2.41], [10.307, 7.532, 5.157], [5.149, 0.393, 8.054], [5.07, 1.508, 0.36], [6.345, 0.393, 0.33], [2.442, 2.562, 0.023], [3.612, 9.438, 5.751], [9.89, 9.05, 4.381], [7.557, 10.67, 2.959], [0.058, 0.409, 1.656], [8.041, 6.545, 3.086], [4.651, 2.352, 5.487], [5.572, 3.008, 1.073], [7.205, 10.651, 1.111], [4.662, 0.823, 6.21], [6.454, 0.428, 2.341], [3.534, 1.261, 10.967], [2.837, 7.495, 2.635], [1.465, 3.014, 9.97], [5.087, 10.525, 5.287], [3.811, 6.451, 3.686], [3.234, 2.702, 4.377], [6.808, 10.601, 7.812], [6.335, 8.928, 7.504], [1.132, 10.353, 2.26], [8.542, 9.83, 1.777], [9.164, 6.858, 6.176], [2.664, 10.193, 7.084], [9.609, 7.315, 3.503], [3.76, 9.386, 0.153], [3.215, 11.212, 5.751], [6.252, 0.262, 6.487], [10.015, 9.307, 1.034], [6.68, 9.952, 6.156], [5.502, 10.044, 8.864], [7.223, 8.925, 0.737]], "Si": [[9.305, 7.531, 9.114], [0.864, 6.695, 5.365], [9.51, 2.592, 6.603], [3.264, 6.895, 8.741], [3.499, 7.447, 11.105], [10.125, 3.87, 0.637], [0.359, 4.719, 10.364], [0.09, 1.366, 9.493], [9.389, 6.227, 1.553], [2.944, 10.762, 10.363], [9.882, 3.485, 3.082], [8.557, 11.048, 8.797], [2.6, 8.061, 4.554], [3.034, 4.162, 1.039], [3.573, 4.432, 3.346], [3.171, 3.518, 6.298], [6.326, 5.432, 6.681], [1.154, 7.088, 7.696], [1.93, 1.027, 4.573], [0.61, 10.526, 10.194], [8.194, 10.061, 4.786], [10.778, 5.8, 8.529], [10.442, 9.593, 8.622], [5.68, 9.819, 10.998], [0.042, 4.45, 4.819], [7.659, 1.488, 5.559], [0.77, 9.333, 6.991], [4.99, 1.954, 9.499], [5.124, 6.93, 5.178], [8.342, 2.749, 10.774], [5.378, 10.104, 3.299], [1.726, 6.042, 0.443], [7.626, 7.318, 7.439], [6.556, 7.887, 2.408], [8.499, 0.416, 11.072], [9.322, 1.904, 8.793], [4.73, 6.584, 1.617], [7.674, 4.542, 3.394], [6.481, 3.511, 5.264], [2.032, 1.996, 7.985], [0.48, 2.033, 0.397], [0.536, 2.395, 5.988], [10.027, 1.051, 3.081], [4.096, 5.498, 7.11], [3.159, 9.555, 2.074], [4.182, 8.746, 7.752], [8.859, 8.006, 11.37], [9.805, 4.932, 6.49]]}}, "run_times": ["melt and quenches on learned NEPs in LAMMPS, and an anneal on PET-MAD-S 1.6, 6 runs (98 to 102 atoms): 4,046 to 7,311 s each on 4 vCPUs (AMD EPYC).", "r²SCAN+rVV10 relaxation in VASP, 6 runs (98 to 102 atoms): 341 to 1,314 s each on 16 vCPUs (AMD EPYC, Intel Xeon).", "r²SCAN response to a field in VASP, 2 runs (98 atoms): 1,388 to 1,403 s each on 16 vCPUs (AMD EPYC).", "r²SCAN+rVV10 force constants in VASP, with no result: 301 s on 16 vCPUs (AMD EPYC).", "r²SCAN+rVV10 elastic constants in VASP, 6 runs (98 to 102 atoms): 463 to 1,203 s each on 16 vCPUs (AMD EPYC, Intel Xeon).", "HSE06 levels in VASP, 4 runs (98 to 102 atoms): 49 to 94 s each on 16 vCPUs (AMD EPYC, Intel Xeon).", "r²SCAN optical spectrum in VASP, 4 runs (98 to 102 atoms): 179 to 328 s each on 16 vCPUs (AMD EPYC, Intel Xeon).", "r²SCAN response to a field in VASP, with no result, 2 runs: 35 to 60 s each on 16 vCPUs (AMD EPYC, Intel Xeon).", "r²SCAN+rVV10 force constants in VASP (98 atoms): 516 s on 16 vCPUs (AMD EPYC)."]}